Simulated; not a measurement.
{"formula": "AuInS2", "space_group": "P6_3/mmc", "property": "Seebeck coefficient against doping and temperature", "of": {"carriers": "electrons"}, "method": {"name": "Boltzmann equation at a constant relaxation time, on r²SCAN's bands with spin–orbit coupling", "program": "The DFT code and BoltzTraP2 26.3.1", "known_error": "In our only tests with gaps over 1 eV in r²SCAN, on three oxides and TiCoSb, whose gaps reach 2.2 eV, it fell short of all 14 measured coefficients, typically by a third. Our checks add no k-points between the lines that a note describes, so a value can occasionally be off by several times what they show, above all where many bands cross near an edge, as in a supercell."}, "notes": ["Each mass is that of one parabolic band with as many electrons and the same conductivity or Seebeck coefficient.", "The values without an axis are for grains of all orientations side by side.", "While one sign of carrier conducts, the coefficient depends on how the relaxation time changes with energy, and not on its length. The second set of values has scattering in proportion to the density of states, which in doped crystals missed measurements by more, nearly always falling short, and sometimes had the wrong sign.", "Doping only moves the Fermi level in the static crystal's bands, which is crude at 10²¹ per cm³. Phonon drag and polarons are left out, and whether the crystal can be so doped or so heated isn't calculated.", "The remaining notes are on the crystal's structure and ground state.", "The gap in r²SCAN is typically 20 to 30% too narrow, by our tests."], "caution": "Some of these results are doubtful; see the notes after them.", "values": {"net_doping_per_cm3": [1e+18, 1e+19, 1e+20, 1e+21], "seebeck_coefficient_microvolt_per_K": {"300 K": [-310, -137, -78, null], "600 K": [-438, -255, -138, null], "900 K": [-532, -343, -187, null]}, "seebeck_coefficient_with_scattering_by_density_of_states_microvolt_per_K": {"300 K": [-261, -90, -7, null], "600 K": [-345, -156, -33, null], "900 K": [-410, -218, -72, null]}, "seebeck_coefficient_by_axis_microvolt_per_K": {"a": {"300 K": [-310, -137, -79, null], "600 K": [-439, -256, -139, null], "900 K": [-534, -345, -188, null]}, "c": {"300 K": [-311, -136, -77, null], "600 K": [-437, -254, -136, null], "900 K": [-530, -341, -186, null]}}, "conductivity_over_relaxation_time_1e18_per_ohm_m_s": {"300 K": [0.12, 1.2, 10, null], "600 K": [0.11, 1.1, 9.8, null], "900 K": [0.1, 1.0, 9.4, null]}, "conductivity_over_relaxation_time_by_axis_1e18_per_ohm_m_s": {"a": {"300 K": [0.096, 0.93, 8.1, null], "600 K": [0.089, 0.88, 7.9, null], "900 K": [0.083, 0.81, 7.6, null]}, "c": {"300 K": [0.17, 1.7, 14, null], "600 K": [0.16, 1.5, 14, null], "900 K": [0.14, 1.4, 13, null]}}, "undoped_seebeck_coefficient_microvolt_per_K": {"900 K": -318}, "undoped_seebeck_coefficient_with_scattering_by_density_of_states_microvolt_per_K": {"900 K": -657}, "undoped_seebeck_coefficient_by_axis_microvolt_per_K": {"a": {"900 K": -363}, "c": {"900 K": -269}}, "undoped_conductivity_over_relaxation_time_1e18_per_ohm_m_s": {"900 K": 0.0064}, "undoped_conductivity_over_relaxation_time_by_axis_1e18_per_ohm_m_s": {"a": {"900 K": 0.005}, "c": {"900 K": 0.0092}}, "undoped_carriers_of_each_sign_per_cm3": {"900 K": 4.6e+16}, "fermi_level_above_the_conduction_band_bottom_eV": {"300 K": [-0.02, 0.06, 0.23, null], "600 K": [-0.11, 0.02, 0.21, null], "900 K": [-0.24, -0.06, 0.17, null]}, "conductivity_mass_in_electron_masses": {"300 K": [0.23, 0.24, 0.28, null], "600 K": [0.25, 0.26, 0.29, null], "900 K": [0.27, 0.28, 0.3, null]}, "seebeck_mass_in_electron_masses": {"300 K": [0.24, 0.25, 0.58, null], "600 K": [0.32, 0.35, 0.58, null], "900 K": [0.46, 0.48, 0.62, null]}, "highest_power_factor_over_relaxation_time_1e10_W_per_m_K2_s": {"300 K": 6.6, "600 K": 22, "900 K": 42}, "doping_at_that_power_factor_per_cm3": {"300 K": 2e+20, "600 K": 3e+20, "900 K": 4e+20}, "seebeck_coefficient_at_that_power_factor_microvolt_per_K": {"300 K": -63, "600 K": -97, "900 K": -111}, "with_a_coefficient_of_at_least_100_microvolt_per_K": {"highest_power_factor_over_relaxation_time_1e10_W_per_m_K2_s": {"300 K": 2.4, "600 K": 22}, "doping_at_that_power_factor_per_cm3": {"300 K": 2e+19, "600 K": 2e+20}, "seebeck_coefficient_at_that_power_factor_microvolt_per_K": {"300 K": -101, "600 K": -101}}, "gap_of_these_bands_eV": 1.26}, "structure": {"cell": {"a": 3.882, "c": 14.609}, "sites": [["Au", "2c", "1/3", "2/3", 0.25], ["In", "2a", 0, 0, 0], ["S", "4f", "1/3", "2/3", 0.0937]], "relaxed_in": "r²SCAN", "starting_structure": "a calculated one, made by putting other elements into a structure from the Materials Project or the Crystallography Open Database and relaxing it with the learned potential PET-OMat"}, "ground_state": {"method": "r²SCAN", "program": "dft", "energy_above_hull_meV_per_atom": 0, "magnetic_order": "none"}, "notes_on_the_results": {"notes": ["The bands have a gap of 1.26 eV, against a gap of 1.26 eV without spin–orbit coupling.", "The sums count the calculated bands' states within 1.2 eV of the band edges, with BoltzTraP2's limit on the Fermi function's argument (fd._FD_XMAX) set to 60. For the second set, our script finds the mean squared velocity at each energy in bins of 0.005 meV, on up to eight randomly shifted k-meshes.", "BoltzTraP2 interpolated the bands from 455 k-points that symmetry leaves distinct, and misses further points near the edges by about 1 meV. The crystal's lattice planes lie up to 14.6 Å apart, so each k-point near a band edge was put on a line of 12 across the zone, at right angles to those planes. As a check, the sums were repeated with lines of half as many, and with a Fourier series that is smoother from one line to the next, each time with other random shifts. That changes the given tables of Seebeck coefficients and conductivities by 3% or less, with a coefficient's size taken as at least 86 μV/K and at most 500.", "The undoped values hang on the gap, and the coefficient above all on the assumption that electrons and holes have the same relaxation time. At 900 K they hold only for a perfect crystal, since a real one's defects can outnumber so few carriers. At 300 and 600 K so few carriers cross the gap that they aren't given.", "A null Seebeck coefficient at one doping is where the Fermi level would lie over 0.5 eV beyond the gap, which wasn't calculated.", "The highest power factor is sought among the dopings of 10¹⁷ to 10²¹ per cm³ that give the coefficient the carriers' own sign, and leave the Fermi level within 0.5 eV of the gap. At 300 and 600 K its coefficient is under 100 μV/K in size, so the carriers' own conduction of heat would leave a poor thermoelectric."]}, "run_times": {"this_property": ["r²SCAN+SOC single point with band energies, 3 runs (8 atoms, 72 k-points): from 7 s (bands at 28 k-points) to 15 s (bands at 119 k-points) on 16 vCPUs, summing to 29 s.", "r²SCAN+SOC single point with band energies, 2 runs (8 atoms, 72 k-points): 91 s (bands at 139 k-points) and 2.5 min (bands at 140 k-points) on 4 vCPUs (Intel Xeon).", "BoltzTraP2, band interpolation and Boltzmann transport, 3 runs (8 atoms, 7 bands): from 13 s to 16 s (both of those: 455 irreducible k-points) on 4 vCPUs (AMD EPYC), summing to 43 s.", "Together these used 27 vCPU-minutes."]}}